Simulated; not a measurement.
{"formula": "Li7OF5", "space_group": "Cmcm", "property": "relaxed structure and formation energy", "method": {"name": "r²SCAN", "program": "dft", "known_error": "On oxides and halides in our tests, it missed measured formation enthalpies by 0.07 eV per atom and volumes by 1% on average. Its competing phases and elements may have used any of our builds. Put on one zero, their energies agreed within 0.13 meV per atom in nine of ten, but about one magnetic run in fifty ended in another state."}, "notes": ["A learned potential took the relaxation's first steps, and DFT finished it. No distortion of lower symmetry was looked for, except any that an order of spins or orbitals brings, so the crystal may be unstable against one.", "The hull is built from a list of measured and predicted phases of these elements, in the same method. Most of those were relaxed by a learned potential and then loosely by DFT, which in a few left the potential's cell as it was.", "A label such as Li1 counts that element's sites, in the structure's order.", "The formation energy is relative to bcc Li, O₂ molecules and F₂ molecules.", "Our list of phases has no other structure of this formula, so none was compared.", "The gap in r²SCAN is typically 20 to 30% too narrow, by our tests."], "structure": {"cell": {"a": 2.81, "b": 9.359, "c": 16.08}, "sites": [["Li", "4c", 0, 0.4279, 0.25], ["Li", "8f", 0, 0.0911, 0.6148], ["Li", "8f", 0, 0.199, 0.1823], ["Li", "8f", 0, 0.3659, 0.5372], ["O", "4c", 0, 0.798, 0.25], ["F", "4a", 0, 0, 0], ["F", "8f", 0, 0.2736, 0.0742], ["F", "8f", 0, 0.459, 0.6504]], "relaxed_in": "r²SCAN", "before_relaxation": {"source": "a calculated one from the Alexandria database", "space_group": "Cmcm", "cell": {"a": 2.866, "b": 9.562, "c": 16.446}, "sites": [["Li", "4c", 0, 0.4267, 0.25], ["Li", "8f", 0, 0.0916, 0.615], ["Li", "8f", 0, 0.1983, 0.1825], ["Li", "8f", 0, 0.3661, 0.5374], ["O", "4c", 0, 0.7968, 0.25], ["F", "4a", 0, 0, 0], ["F", "8f", 0, 0.2732, 0.0743], ["F", "8f", 0, 0.4596, 0.6509]]}}, "values": {"formation_energy_eV_per_atom": -2.845, "energy_above_hull_meV_per_atom": 52, "cohesive_energy_eV_per_atom": 4.25, "band_gap_eV": 5.15, "gap_is_direct": false, "least_direct_gap_eV": 5.16, "density_g_per_cm3": 2.51, "volume_Å3_per_atom": 8.13, "magnetic_order": "none", "dimensions_of_bonding": 3, "is_polar": false, "nearest_neighbours_Å": {"Li–O": 1.86, "Li–F": 1.87}, "neighbours": {"Li1": "2 O at 1.86 Å and 2 F at 1.92 Å [LiO₂F₂ tetrahedron, angles 98 to 113°]", "Li2": "5 F (2 at 1.96, 2 at 2.00 and 1 at 2.03 Å) and 1 O at 2.41 Å [LiF₅O octahedron]", "Li3": "3 F (1 at 1.87 and 2 at 2.10 Å) and 2 O at 2.00 Å [LiF₃O₂ square pyramid]", "Li4": "6 F at 1.98 to 2.02 Å [LiF₆ octahedron]", "O": "8 Li (2 at 1.86, 4 at 2.00 and 2 at 2.41 Å)", "F1 and F2": "6 Li at 1.87 to 2.03 Å", "F3": "6 Li at 1.92 to 2.10 Å"}, "shortest_distances_of_other_pairs_Å": {"Li–Li": 2.18}, "lowest_mixture_of_other_formulas": [{"formula": "LiF", "space_group": "Fm-3m", "share_of_atoms": 0.769, "formation_energy_eV_per_atom": -3.171, "structure_is_from": "the Materials Project"}, {"formula": "Li2O", "space_group": "Fm-3m", "share_of_atoms": 0.231, "formation_energy_eV_per_atom": -1.982, "structure_is_from": "the Materials Project"}], "energy_above_that_mixture_meV_per_atom": 52}, "notes_on_the_results": {"notes": ["Through its 0 to 2 O and 2 to 6 F, each Li shares edges with 6 to 12 Li, and corners with 6 to 12 Li (Li–O/F–Li 98 to 180°).", "No moments survive from a start with parallel spins.", "The band gap is indirect, from the zone-boundary point k = (0, 1, 0) to Γ. The least direct gap lies at Γ. Here k is in the reciprocal axes of the conventional cell."]}, "run_times": {"relaxation_and_ground_state": ["The learned potential PET-MAD, first guess at the structure, which DFT may not use (26 atoms): 23 s on 4 vCPUs (Intel Xeon).", "r²SCAN single point (26 atoms, 48 k-points, spin-polarised): 18 s on 4 vCPUs (Intel Xeon).", "r²SCAN single point (26 atoms, 216 k-points): 9 s on 16 vCPUs (Intel Xeon).", "r²SCAN relaxation (26 atoms, 48 k-points, 7 steps): 10 s on 16 vCPUs (Intel Xeon).", "r²SCAN single point with band energies (26 atoms, 48 k-points, bands at 86 k-points): 16 s on 16 vCPUs (Intel Xeon).", "r²SCAN single point with band energies (26 atoms, 48 k-points, bands at 16 k-points): 21 s on 4 vCPUs (Intel Xeon).", "Together these used 13 vCPU-minutes."]}}